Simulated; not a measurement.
{"formula": "RbNaSnF6", "space_group": "Pbcn", "property": "orbital make-up of the electronic states", "method": {"name": "r²SCAN, with Löwdin's projections of the states", "program": "our DFT code", "known_error": "In our tests on 61 crystals, our DFT code and VASP agreed within 0.05 eV on a centre and 1 point on a share nine times in ten, but another choice of orbitals often changes a share by 10 to 60% of itself, and typically moves a centre by 0.1 eV, or by 0.3 for an early metal's d and 0.7 for a metal's p."}, "notes": ["Our DFT code projects the states on free atoms' orbitals, made orthogonal by Löwdin's method, and our own script averages over energy, so counts and shares are approximate.", "A shell's centre is the mean energy of the middle 80% of its filled states, over all its element's atoms, and its marks are the means around their 10% and 90% points. Its count includes its share of the bonds, so a formally empty shell has one too.", "What a shell has below the lowest energy that is counted, as in the 2s bands of N, O and F, is left out, so its count can be short.", "Energies are from the valence-band top, and states are counted down to −12 eV, or −17 for Rb 4p and Sn 5s. A shell may have gaps between its marks, so its centre is a mean and needn't be a level. Weight in a distant band can pull a mark far out, and the centre too.", "The shares of the highest filled and the lowest empty state are means over any states that are degenerate with them. Those within 0.3 eV can differ, since a flatter band nearby can outweigh that state.", "These states are calculated without spin–orbit coupling, which would split Rb 4p and Sn 5p.", "The remaining notes are on the crystal's structure and ground state.", "The gap of a halide in r²SCAN is typically 25 to 35% too narrow, by our tests."], "caution": "Some of these results are doubtful; see the notes after them.", "structure": {"cell": {"a": 8.118, "b": 13.113, "c": 10.872}, "sites": [["Rb", "4c", 0, 0.069, 0.25], ["Rb", "4c", 0, 0.6297, 0.25], ["Na", "8d", 0.2455, 0.358, 0.0755], ["Sn", "8d", 0.2508, 0.3632, 0.4276], ["F", "8d", 0.0195, 0.3837, 0.4751], ["F", "8d", 0.0177, 0.1621, 0.8821], ["F", "8d", 0.1852, 0.0002, 0.4833], ["F", "8d", 0.2073, 0.2204, 0.3782], ["F", "8d", 0.2088, 0.424, 0.2639], ["F", "8d", 0.2122, 0.1868, 0.0982]], "relaxed_in": "r²SCAN", "starting_structure": "a measured one from the Crystallography Open Database"}, "values": {"filled_shells": {"Rb 4p": {"electrons_per_atom": 6.0, "centre_eV": -6.27, "lower_mark_eV": -6.4, "upper_mark_eV": -6.2}, "Sn 5s": {"electrons_per_atom": 0.5, "centre_eV": -4.82, "lower_mark_eV": -4.9, "upper_mark_eV": -4.8}, "Sn 5p": {"electrons_per_atom": 0.7, "centre_eV": -2.58, "lower_mark_eV": -2.7, "upper_mark_eV": -1.7}, "F 2p": {"electrons_per_atom": 5.7, "centre_eV": -1.0, "lower_mark_eV": -2.9, "upper_mark_eV": -0.2}}, "shares_within_0.3_eV_of_the_valence_band_top_percent": {"F 2p": 99, "the rest": 1}, "shares_within_0.3_eV_of_the_conduction_band_bottom_percent": {"Sn 5s": 29, "F 2p": 17, "the rest": 54}, "shares_of_the_highest_filled_state_percent": {"F 2p": 99, "the rest": 1}, "shares_of_the_lowest_empty_state_percent": {"Sn 5s": 26, "F 2p": 15, "the rest": 59}}, "ground_state": {"method": "r²SCAN", "program": "our DFT code", "energy_above_hull_meV_per_atom": 1, "magnetic_order": "none"}, "notes_on_the_results": {"notes": ["The highest energy at which Rb 4p holds most of the states is −6.16 eV, and the next band begins 1.20 eV above that.", "The rest of the states lies in shells that aren't named, such as most elements' outer s, or in no orbital, as between the atoms. At the conduction-band bottom it is so large that the named shells are a poor description. Most metals' empty p shells aren't projected on, so their neighbours' counts and shares take in part of that weight."]}, "run_times": {"this_property": ["Our DFT code, r²SCAN single point with density of states (72 atoms, 3×3×3 k-mesh, 175-point k-mesh for the density of states): 4.8 min on 16 vCPUs (Intel Xeon)."]}}